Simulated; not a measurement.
{"formula": "Na3AuS2", "space_group": "R-3c", "property": "quasiparticle band gap", "method": {"name": "G₀W₀ from r²SCAN, without phonons or spin–orbit coupling, but for the values that name the coupling", "program": "dft", "known_error": "In our tests on 16 compounds of silver, whose filled d levels lie near the valence top, G₀W₀ from r²SCAN was 0.2 eV narrower than the measured gap on average."}, "notes": ["For the gap with spin–orbit coupling, each band edge is moved as the coupling moves it in r²SCAN.", "Excitons absorb light below this gap: by some tens of meV in a covalent semiconductor, by up to several tenths of an eV in an oxide, and by 1 to 4 eV where molecular ions or separate groups, such as NO₂⁻ or VO₄³⁻, hold them.", "The DFT code gives the quasiparticle levels, and our own scripts extrapolate them in plane waves and k-points and interpolate them onto a denser mesh of k-points.", "Coordinates of k are in the reciprocal axes of the conventional cell."], "structure": {"cell": {"a": 7.591, "c": 16.68}, "sites": [["Na", "18e", 0.2837, 0, 0.25], ["Au", "6b", 0, 0, 0], ["S", "12c", 0, 0, 0.1384]], "relaxed_in": "r²SCAN", "starting_structure": "a measured one from the Crystallography Open Database"}, "values": {"band_gap_eV": 4.31, "gap_type": "indirect", "valence_top_at": "zone-boundary point k = (0, 0.5, 1)", "conduction_bottom_at": "Γ", "least_direct_gap_eV": 4.83, "least_direct_gap_at": "zone-boundary point k = (0, 0.5, 1)", "numerical_error_eV": 0.06, "quasiparticle_weight_at_valence_top": 0.76, "quasiparticle_weight_at_conduction_bottom": 0.81, "gap_between_the_same_states_in_r²SCAN_eV": 2.85, "gap_between_the_same_states_with_bare_exchange_eV": 9.6, "band_gap_with_spin_orbit_eV": 4.28, "least_direct_gap_with_spin_orbit_eV": 4.72}, "ground_state": {"method": "r²SCAN", "program": "dft", "energy_above_hull_meV_per_atom": 0, "band_gap_eV": 2.85, "band_gap_with_spin_orbit_eV": 2.82, "magnetic_order": "none"}, "notes_on_the_results": {"notes": ["On 27 k-points, with the screening and the empty bands cut off at 100 eV, G₀W₀'s gap is an unconverged 4.22 eV. Extrapolating the mesh, from 8 and 27 points, changes that by +0.01 eV. Extrapolating the basis, by runs with harder PAW files and cutoffs of up to 260 eV on a coarser mesh, and by a remainder that is fitted to higher cutoffs in small cells, changes it by +0.08 eV. An edge lies between the mesh's points, where the correction is interpolated. The numerical error is about ±0.06 eV, mostly from the basis."]}, "run_times": {"this_property": ["G₀W₀@r²SCAN quasiparticle energies with their ground state, 4 runs (12 atoms): from 29 s (4 k-points, 688 bands, 100 eV screening cutoff) to 82 s (4 k-points, 1,393 bands, 165 eV screening cutoff) on 4 vCPUs (Intel Xeon), summing to 3.3 min.", "G₀W₀@r²SCAN quasiparticle energies with their ground state, 2 runs (12 atoms): 9 s (3×3×3 k-mesh, 688 bands, 100 eV screening cutoff) and 49 s (4 k-points, 2,699 bands, 260 eV screening cutoff) on 16 vCPUs.", "r²SCAN single point with band energies, 2 runs (12 atoms, 50 k-points): 8 s (bands at 5 k-points) and 9 s (bands at 2 k-points) on 4 vCPUs (Intel Xeon).", "r²SCAN+SOC single point with band energies (12 atoms, 50 k-points, with a search for the band edges over many further k-points): 14 s on 16 vCPUs (Intel Xeon).", "Together these used 34 vCPU-minutes."]}}